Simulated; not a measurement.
{"formula": "Cs3TlTe4", "space_group": "Immm", "property": "band gap", "method": {"name": "HSE06, without phonons or spin–orbit coupling, but for the values that name the coupling", "program": "dft", "known_error": "In our tests on 27 semiconductors to which it gave under 1 eV, HSE06 missed the measured gap by 0.2 eV on average."}, "notes": ["HSE06's band edges were sought on its k-mesh, at points where the ground state's bands lie at or near their edges, and where its own levels pointed to a narrower gap. So a place that symmetry doesn't fix is usually taken from those bands, and is only rough.", "The change that spin–orbit coupling makes to the gap is from HSE06 made self-consistent with it.", "In our tests on 16 gaps under 4 eV, HSE06 with the coupling was 0.2 eV narrower than measured on average, and it can be 1 eV narrower in an ionic crystal.", "Coordinates of k are in the reciprocal axes of the conventional cell."], "structure": {"cell": {"a": 5.594, "b": 6.98, "c": 20.513}, "sites": [["Cs", "2a", 0, 0, 0], ["Cs", "4j", 0.5, 0, 0.2983], ["Tl", "2c", 0.5, 0.5, 0], ["Te", "8l", 0, 0.3004, 0.3786]], "relaxed_in": "r²SCAN+rVV10", "starting_structure": "a calculated one from the Alexandria database"}, "values": {"band_gap_eV": 0.63, "gap_type": "indirect", "valence_top_at": "near k = (0.47, 0.42, 0.75)", "conduction_bottom_at": "zone-boundary point k = (0, 0.5, 0.5)", "least_direct_gap_eV": 0.83, "least_direct_gap_at": "near k = (0.17, 0.5, 0.5)", "band_gap_with_spin_orbit_eV": 0.56, "least_direct_gap_with_spin_orbit_eV": 0.68}, "ground_state": {"method": "r²SCAN+rVV10", "program": "dft", "energy_above_hull_meV_per_atom": 91, "band_gap_eV": 0.33, "band_gap_with_spin_orbit_eV": 0.27, "magnetic_order": "none"}, "notes_on_the_results": {"notes": ["The coupling changes the ground state's gap by at most a third, and on average narrows its direct gaps by under a third of the least one, so the bands are taken not to be inverted by it."]}, "run_times": {"this_property": ["HSE06 single point with band energies, 3 runs (8 atoms): from 15 s (9 k-points, bands at 8 k-points) to 33 s (32 k-points, bands at 6 k-points) on 16 vCPUs (Intel Xeon), summing to 79 s.", "HSE06+SOC single point with band energies, 2 runs (8 atoms, 32 k-points): 84 s (bands at 4 k-points) and 2.3 min (bands at 7 k-points) on 32 vCPUs (Intel Xeon).", "Together these used 2.3 vCPU-hours."]}}